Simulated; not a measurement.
{"formula": "LiTl2MnBr5", "space_group": "Cmc2_1", "property": "effective masses", "method": {"name": "r²SCAN+U+rVV10 without spin–orbit coupling or phonons, as the bare bands' conductivity masses, averaged over each edge's carriers at 300 K", "program": "The DFT code and BoltzTraP2 26.3.1", "known_error": "We have no test on magnets, whose masses depend strongly on the functional and the U."}, "notes": ["A carrier's mass is the harmonic mean over directions.", "The distance to the next band is the least at one k-point, among the states within 0.1 eV of the edge.", "Spin–orbit coupling on its heavy atoms can change the masses markedly.", "The moments are held in their order, which a real crystal may have lost at 300 K. Another order, even of nearly the same energy, can halve or double a heavy mass.", "These masses can depend strongly on the U, and with the same U two codes differed by a quarter in one of our tests. Real carriers in such a crystal may hop as small polarons, which are left out.", "Coordinates of k are in the reciprocal axes of the conventional cell.", "The remaining notes are on the crystal's structure and ground state.", "In our tests on five chlorides and bromides, the gap in r²SCAN with a U was up to 1.5 eV too narrow.", "With spin–orbit coupling a gap in r²SCAN+U+rVV10 is usually too narrow, so it needn't be nearer the real one than the gap without.", "r²SCAN+U+rVV10 can choose the wrong magnetic order, or give one to a crystal that really has none."], "caution": "The crystal's structure or ground state is in some doubt; see the notes after the results.", "structure": {"cell": {"a": 4.107, "b": 18.756, "c": 13.547}, "sites": [["Li", "4a", 0, 0.0597, 0], ["Tl", "4a", 0, 0.3692, 0.1355], ["Tl", "4a", 0, 0.3934, 0.7633], ["Mn", "4a", 0, 0.292, 0.425], ["Br", "4a", 0, -0.0024, 0.1581], ["Br", "4a", 0, 0.1519, 0.4448], ["Br", "4a", 0, 0.1913, 0.0613], ["Br", "4a", 0, 0.2175, 0.7928], ["Br", "4a", 0, 0.4362, 0.3971]], "relaxed_in": "r²SCAN+U+rVV10 (U = 1.7 eV on Mn)", "starting_structure": "a calculated one from the Alexandria database"}, "values": {"electron_mass_mₑ": 0.68, "electron_masses_by_direction_mₑ": {"along a": 0.39, "along c": 0.57, "along b": 11}, "electron_density_of_states_mass_mₑ": 1.4, "effective_density_of_conduction_states_at_300_K_per_cm3": 4.2e+19, "conduction_bottom_at": "near k = (0.48, 0.03, 0)", "distance_to_the_next_conduction_band_of_its_spin_eV": 0.45, "hole_mass_mₑ": 1.1, "hole_masses_by_direction_mₑ": {"along a": 0.68, "along c": 0.83, "along b": 5.5}, "hole_density_of_states_mass_mₑ": 1.2, "effective_density_of_valence_states_at_300_K_per_cm3": 3.3e+19, "valence_top_at": "zone-boundary point k = (0, 1, 0)", "distance_to_the_next_valence_band_of_its_spin_eV": 0.29}, "ground_state": {"method": "r²SCAN+U+rVV10", "program": "dft", "energy_above_hull_meV_per_atom": 22, "magnetic_order": "antiferromagnetic", "kind_of_order_is_decided_in_this_method": false}, "notes_on_the_results": {"notes": ["The remaining notes are on the crystal's structure and ground state.", "The magnetic order is undecided, since the lowest states are too close to rank with confidence."]}, "run_times": {"this_property": ["r²SCAN+U+rVV10 single point with band energies, 6 runs (18 atoms, 80 k-points, spin-polarised): from 11 s (bands at 1 k-point) to 3.6 min (bands at 250 k-points) on 16 vCPUs, summing to 9.3 min.", "BoltzTraP2, band interpolation and Boltzmann transport (18 atoms, 8 bands, 447 irreducible k-points): 4 s on 4 vCPUs (AMD EPYC).", "Together these used 2.5 vCPU-hours."]}}